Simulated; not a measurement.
{"formula": "Cu2CdGeTeS3", "space_group": "Cm", "property": "lattice thermal conductivity", "of": {"temperature_K": 600}, "method": {"name": "the phonons' Boltzmann equation with three-phonon, four-phonon and isotope scattering, and wave-like tunnelling between branches, on forces from r²SCAN", "program": "The DFT code, phono3py 4.13 and FourPhonon 1.3, with our own scripts for the force constants", "known_error": "In our tests near 300 K, some in PBEsol, crystals that were too anharmonic for this method or had imaginary modes came out at 0.3 to 4 times the measured value."}, "notes": ["Te and S are ordered here on sites with like surroundings, over which a real sample may mix them at random. The conductivity is the ordered model's. Scattering by disorder is left out, so the disordered alloy's may be several times lower, above all where it mixes unlike masses.", "Wavevectors q are in the reciprocal axes of the conventional cell.", "The values leave out spin–orbit coupling.", "The remaining notes are on the crystal's structure and ground state.", "r²SCAN puts Cu's and Ag's filled d levels too high, so such a compound's gap is typically 0.6 to 1.1 eV too narrow, and can close."], "caution": "Some of these results are doubtful; see the notes after them.", "structure": {"cell": {"a": 8.033, "b": 7.992, "c": 6.672, "beta": 125.58}, "sites": [["Cu", "4b", 0, 0.2234, 0], ["Cd", "2a", 0.4881, 0, 0.4547], ["Ge", "2a", 0.9656, 0, 0.4669], ["Te", "2a", 0.3575, 0, 0.7596], ["S", "2a", 0.8784, 0, 0.7346], ["S", "4b", 0.3474, 0.2754, 0.2073]], "relaxed_in": "r²SCAN", "starting_structure": "a calculated one from the Open Quantum Materials Database"}, "values": {"conductivity_W_per_m_K": null}, "ground_state": {"method": "r²SCAN", "program": "dft", "energy_above_hull_meV_per_atom": 41, "magnetic_order": "none"}, "notes_on_the_results": {"notes": ["The conductivity isn't settled, since in displacements as large as thermal motion's at 600 K the cubic forces are 31.0% of the harmonic ones, and we trust force constants of the lattice at rest only up to 30%. Its phonons' widths are on average 7.1% of their frequencies. The fitted force constants give no imaginary phonon.", "The solution itself came to 1.63 W/(m K), as a mean over directions. That and the figures below may be far off, and count as no values. In our tests, crystals that were too anharmonic mostly came out at 0.4 to 0.9 times their measured conductivities, but CuI at 4 times. The force constants were fitted to the forces in 178 randomly displaced supercells, with Born charges found by perturbation theory with r²SCAN.", "By direction, the solution came to 1.76 W/(m K) along a, 1.65 along b and 1.59 along c, and its principal values are 1.47, 1.65 and 1.76. The lowest lies 4° from the normal to a and b.", "The heat capacity is 1.87 MJ/(m³ K). In displacements as large as classical thermal motion's, the cubic forces are 31% of the harmonic ones. The strongest bonds set that figure, which says little of a loosely held atom. Over all the modes, most of which carry little heat, the phonons' widths are on average 7.1% of their frequencies, and would be 4.3% without four-phonon scattering. Four-phonon collisions make 26% of the scattering of those that carry the heat.", "Half of the heat is carried by phonons below 28 cm⁻¹, and nine tenths below 57, in a spectrum that reaches 364 and whose widest gap runs from 171 to 215. Half is carried by free paths of over 56 nm, in modes that hold 0.31% of the heat capacity. Half is carried by phonons that are faster than 2.2 km/s, and half by those that live longer than 19 ps. These medians follow whichever modes still carry the heat, so more scattering can raise them.", "By frequency, 26% of the heat is carried below 20 cm⁻¹, and from there, in steps of 10 cm⁻¹, the shares are 25, 20, 15, 5, 2, 1 and 1%, with 4% above 90. By branch, counted from the lowest at each wavevector, the first 6 carry 35, 34, 22, 1, 2 and 1%, and the other 18 together 5%.", "These are the 8 modes with the largest shares of the heat on this mesh of 1,458 wavevectors, each with its number of equivalent wavevectors, its frequency, speed and lifetime, and their joint share: branch 3 at q = (0, 1/9, 0), ×2, 21 cm⁻¹, 4.5 km/s, 39 ps, 2.7%; branch 3 at q = (1/9, 0, −1/9), ×2, 28 cm⁻¹, 4.5 km/s, 30 ps, 2.7%; branch 1 at q = (1/9, 1/9, 0), ×4, 15 cm⁻¹, 2.5 km/s, 59 ps, 2.6%; branch 3 at q = (1/9, 0, 0), ×2, 28 cm⁻¹, 4.7 km/s, 28 ps, 2.6%; branch 1 at q = (1/9, 1/9, −1/9), ×4, 15 cm⁻¹, 2.4 km/s, 59 ps, 2.4%; branch 2 at q = (1/9, 0, 0), ×2, 12 cm⁻¹, 2.2 km/s, 110 ps, 2.3%; branch 1 at q = (1/9, 0, −1/9), ×2, 12 cm⁻¹, 2.2 km/s, 110 ps, 2.3%; branch 3 at q = (0, 0, 1/9), ×2, 28 cm⁻¹, 3.9 km/s, 35 ps, 2.2%. The modes nearest Γ also stand for the longer waves that the mesh misses, so their shares, and those of the lowest frequencies, depend on the mesh. The four-phonon rates are sampled at random, so the lifetime and share of a mode that is scattered mostly that way can be far off.", "It would be 36% higher without four-phonon scattering, the same with one isotope of each element, and the same by relaxation times, which treat every collision as resisting the flow. Tunnelling between modes gives 9% of it, or 0.15 W/(m K), which is left out of the shares of the heat above. Our own correction for the longest sound waves, which phono3py's mesh samples poorly, gives 16% of the conductivity. In grains of 100 nm, whose walls scatter every phonon, it is 1.06 W/(m K), or 65% as much. Of the heat in those grains, tunnelling aside, half is carried below 36 cm⁻¹ and nine tenths below 74, and the lowest three branches carry 85%. With the bulk crystal's tunnelling, the conductivity within such a grain is 1.12 W/(m K) along a, 1.13 along b and 1.00 along c. Tunnelling isn't calculated again for the mean values without four-phonon scattering, with one isotope of each element and in grains, but is held at 0.15 W/(m K).", "By the fitted force constants, the lowest optical mode at Γ is 55 cm⁻¹, moving the atoms mostly along b, with 48% of its kinetic energy on Cd, 23% on Cu and 16% on Te; and the lowest mode of the waves that double the cell, at q = (1, 0, 1/2), is 43 cm⁻¹, moving the atoms mostly along c, with 45% of its kinetic energy on Cd and 39% on Te.", "At 600 K its phonons are strongly damped. Heat then also shifts their frequencies, which is left out, and can change the value by a third or more.", "A separate calculation of its harmonic spectrum, by frozen waves, found no imaginary mode at its own wavevectors."]}, "run_times": {"this_property": ["Drawing of randomly displaced supercells: 1 s on 4 vCPUs (Intel Xeon).", "r²SCAN single point, 66 runs: from 8 s to 30 s (both of those: 40 atoms, 9 k-points) on 16 vCPUs (AMD EPYC), summing to 15 min.", "r²SCAN single point, 116 runs: from 17 s (24 atoms, 9 k-points) to 44 s (32 atoms, 12 k-points) on 4 vCPUs (AMD EPYC), summing to 55 min.", "r²SCAN DFPT permittivity and Born charges with their ground state (8 atoms, 245 k-points, further k-points of its own for the field's response): 1.9 min on 16 vCPUs (AMD EPYC).", "phono3py and FourPhonon, phonon Boltzmann transport with three-phonon scattering and randomly sampled four-phonon processes, after a fit of force constants to given forces (8 atoms, 1,458 three-phonon q-points): 5.5 min on 16 vCPUs (Intel Xeon).", "Together these used 9.7 vCPU-hours."]}}